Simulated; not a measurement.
{"formula": "Ag3Ga2AlSe6", "space_group": "I-4", "property": "shifts of the vibrations at Γ with pressure", "method": {"name": "harmonic modes at Γ, from force constants by perturbation theory in r²SCAN, in cells with 2% less and more volume, with the shape and atoms relaxed", "program": "The DFT code, with our own scripts for the modes and their slopes", "known_error": "In our tests on 14 insulators without moments, half of 62 measured slopes, all under 10 cm⁻¹ per GPa, were met within 0.4, and nine in ten within 1.1."}, "notes": ["A Grüneisen parameter is −d ln ν/d ln V, and a slope is that times the frequency over the bulk modulus, both at zero pressure and 0 K.", "Under 50 cm⁻¹ neither a Grüneisen parameter nor a slope counts as a value, since a small error in the forces can change them much.", "In our tests, two codes' Grüneisen parameters differed by up to 0.15 for lines above 170 cm⁻¹, and mostly by up to 0.4 for those from 90 to 150, and none under 90 was compared. For a line near 90 cm⁻¹ that pressure softens fast, they were −5.9 and −4.4.", "Polar modes are taken at their transverse frequencies.", "The remaining notes are on the crystal's structure and ground state.", "r²SCAN puts Cu's and Ag's filled d levels too high, so such a compound's gap is typically 0.6 to 1.1 eV too narrow, and can close."], "values": {"highest_mode_slope_cm-1_per_GPa": 6.6, "highest_mode_gruneisen_parameter": 1.07, "least_gruneisen_parameter_of_modes_from_50_cm-1": -0.3, "modes": [{"frequency_cm-1": 24, "symmetry": "E", "allowed_in": "Raman and infrared", "gruneisen_parameter": null, "slope_cm-1_per_GPa": null, "kinetic_energy_and_motion": "Ag 66%, Se 32%"}, {"frequency_cm-1": 25, "symmetry": "E", "allowed_in": "Raman and infrared", "gruneisen_parameter": null, "slope_cm-1_per_GPa": null, "kinetic_energy_and_motion": "Ag 65%, Se 33%"}, {"frequency_cm-1": 26, "symmetry": "E", "allowed_in": "Raman and infrared", "gruneisen_parameter": null, "slope_cm-1_per_GPa": null, "kinetic_energy_and_motion": "Ag 66%, Se 30%"}, {"frequency_cm-1": 42, "symmetry": "E", "allowed_in": "Raman and infrared", "gruneisen_parameter": null, "slope_cm-1_per_GPa": null, "kinetic_energy_and_motion": "Ag 51%, Se 34%"}, {"frequency_cm-1": 43, "symmetry": "E", "allowed_in": "Raman and infrared", "gruneisen_parameter": null, "slope_cm-1_per_GPa": null, "kinetic_energy_and_motion": "Ag 52%, Se 35%"}, {"frequency_cm-1": 44, "symmetry": "B", "allowed_in": "Raman and infrared", "gruneisen_parameter": null, "slope_cm-1_per_GPa": null, "kinetic_energy_and_motion": "Ag 81%, Se 17%"}, {"frequency_cm-1": 45, "symmetry": "A", "allowed_in": "Raman", "gruneisen_parameter": null, "slope_cm-1_per_GPa": null, "kinetic_energy_and_motion": "Ag 82%, Se 16%"}, {"frequency_cm-1": 49, "symmetry": "B", "allowed_in": "Raman and infrared", "gruneisen_parameter": null, "slope_cm-1_per_GPa": null, "kinetic_energy_and_motion": "Ag 80%"}, {"frequency_cm-1": 49, "symmetry": "A", "allowed_in": "Raman", "gruneisen_parameter": null, "slope_cm-1_per_GPa": null, "kinetic_energy_and_motion": "Ag 82%"}, {"frequency_cm-1": 54, "symmetry": "B", "allowed_in": "Raman and infrared", "gruneisen_parameter": 0.6, "slope_cm-1_per_GPa": 0.6, "kinetic_energy_and_motion": "Ag 77%"}, {"frequency_cm-1": 57, "symmetry": "B", "allowed_in": "Raman and infrared", "gruneisen_parameter": 0.3, "slope_cm-1_per_GPa": 0.3, "kinetic_energy_and_motion": "Ag 59%, Se 22%, Ga 15%"}, {"frequency_cm-1": 74, "symmetry": "E", "allowed_in": "Raman and infrared", "gruneisen_parameter": -0.3, "slope_cm-1_per_GPa": -0.3, "kinetic_energy_and_motion": "Ga 44%, Se 37%, Ag 17%"}, {"frequency_cm-1": 80, "symmetry": "B", "allowed_in": "Raman and infrared", "gruneisen_parameter": 0.7, "slope_cm-1_per_GPa": 1.0, "kinetic_energy_and_motion": "Se 57%, Ga 38%"}, {"frequency_cm-1": 81, "symmetry": "E", "allowed_in": "Raman and infrared", "gruneisen_parameter": -0.2, "slope_cm-1_per_GPa": -0.2, "kinetic_energy_and_motion": "Se 45%, Ga 27%, Ag 18%"}, {"frequency_cm-1": 83, "symmetry": "A", "allowed_in": "Raman", "gruneisen_parameter": 0.7, "slope_cm-1_per_GPa": 1.0, "kinetic_energy_and_motion": "Se 62%, Ga 29%"}, {"frequency_cm-1": 86, "symmetry": "E", "allowed_in": "Raman and infrared", "gruneisen_parameter": 0.8, "slope_cm-1_per_GPa": 1.1, "kinetic_energy_and_motion": "Ag 40%, Se 33%, Ga 20%"}, {"frequency_cm-1": 131, "symmetry": "E", "allowed_in": "Raman and infrared", "gruneisen_parameter": 1.8, "slope_cm-1_per_GPa": 4.0, "kinetic_energy_and_motion": "Se 39%, Ag 37%, Ga 24%"}, {"frequency_cm-1": 134, "symmetry": "B", "allowed_in": "Raman and infrared", "gruneisen_parameter": 0.9, "slope_cm-1_per_GPa": 2.2, "kinetic_energy_and_motion": "Se 57%, Ga 33%"}, {"frequency_cm-1": 137, "symmetry": "E", "allowed_in": "Raman and infrared", "gruneisen_parameter": 1.9, "slope_cm-1_per_GPa": 4.5, "kinetic_energy_and_motion": "Se 54%, Ag 33%"}, {"frequency_cm-1": 138, "symmetry": "E", "allowed_in": "Raman and infrared", "gruneisen_parameter": 1.6, "slope_cm-1_per_GPa": 3.8, "kinetic_energy_and_motion": "Se 52%, Ag 30%"}, {"frequency_cm-1": 141, "symmetry": "A", "allowed_in": "Raman", "gruneisen_parameter": 1.1, "slope_cm-1_per_GPa": 2.6, "kinetic_energy_and_motion": "Se 75%"}, {"frequency_cm-1": 147, "symmetry": "B", "allowed_in": "Raman and infrared", "gruneisen_parameter": 1.5, "slope_cm-1_per_GPa": 3.7, "kinetic_energy_and_motion": "Se 70%, Ag 17%"}, {"frequency_cm-1": 149, "symmetry": "B", "allowed_in": "Raman and infrared", "gruneisen_parameter": 1.6, "slope_cm-1_per_GPa": 4.1, "kinetic_energy_and_motion": "Se 87%"}, {"frequency_cm-1": 150, "symmetry": "A", "allowed_in": "Raman", "gruneisen_parameter": 1.6, "slope_cm-1_per_GPa": 4.0, "kinetic_energy_and_motion": "Se 90%"}, {"frequency_cm-1": 151, "symmetry": "E", "allowed_in": "Raman and infrared", "gruneisen_parameter": 2.3, "slope_cm-1_per_GPa": 6.0, "kinetic_energy_and_motion": "Se 69%, Ag 30%"}, {"frequency_cm-1": 151, "symmetry": "A", "allowed_in": "Raman", "gruneisen_parameter": 1.5, "slope_cm-1_per_GPa": 4.0, "kinetic_energy_and_motion": "Se 97%"}, {"frequency_cm-1": 152, "symmetry": "E", "allowed_in": "Raman and infrared", "gruneisen_parameter": 2.3, "slope_cm-1_per_GPa": 6.1, "kinetic_energy_and_motion": "Se 69%, Ag 30%"}, {"frequency_cm-1": 152, "symmetry": "B", "allowed_in": "Raman and infrared", "gruneisen_parameter": 1.6, "slope_cm-1_per_GPa": 4.1, "kinetic_energy_and_motion": "Se 80%, Ag 17%"}, {"frequency_cm-1": 153, "symmetry": "E", "allowed_in": "Raman and infrared", "gruneisen_parameter": 2.3, "slope_cm-1_per_GPa": 6.0, "kinetic_energy_and_motion": "Se 70%, Ag 29%"}, {"frequency_cm-1": 154, "symmetry": "A", "allowed_in": "Raman", "gruneisen_parameter": 1.4, "slope_cm-1_per_GPa": 3.8, "kinetic_energy_and_motion": "Se 82%, Ag 16%"}, {"frequency_cm-1": 161, "symmetry": "B", "allowed_in": "Raman and infrared", "gruneisen_parameter": 1.0, "slope_cm-1_per_GPa": 2.9, "kinetic_energy_and_motion": "Se 73%"}, {"frequency_cm-1": 173, "symmetry": "A", "allowed_in": "Raman", "gruneisen_parameter": 1.48, "slope_cm-1_per_GPa": 4.4, "kinetic_energy_and_motion": "Se 100%"}, {"frequency_cm-1": 182, "symmetry": "A", "allowed_in": "Raman", "gruneisen_parameter": 1.42, "slope_cm-1_per_GPa": 4.5, "kinetic_energy_and_motion": "Se 98%"}, {"frequency_cm-1": 183, "symmetry": "B", "allowed_in": "Raman and infrared", "gruneisen_parameter": 1.42, "slope_cm-1_per_GPa": 4.5, "kinetic_energy_and_motion": "Se 98%"}, {"frequency_cm-1": 195, "symmetry": "A", "allowed_in": "Raman", "gruneisen_parameter": 1.39, "slope_cm-1_per_GPa": 4.7, "kinetic_energy_and_motion": "Se 97%"}, {"frequency_cm-1": 198, "symmetry": "B", "allowed_in": "Raman and infrared", "gruneisen_parameter": 1.34, "slope_cm-1_per_GPa": 4.6, "kinetic_energy_and_motion": "Se 95%"}, {"frequency_cm-1": 208, "symmetry": "A", "allowed_in": "Raman", "gruneisen_parameter": 1.2, "slope_cm-1_per_GPa": 4.3, "kinetic_energy_and_motion": "Se 100%"}, {"frequency_cm-1": 237, "symmetry": "B", "allowed_in": "Raman and infrared", "gruneisen_parameter": 1.41, "slope_cm-1_per_GPa": 5.8, "kinetic_energy_and_motion": "Ga 53%, Se 46%; stretches Ga–Se"}, {"frequency_cm-1": 237, "symmetry": "E", "allowed_in": "Raman and infrared", "gruneisen_parameter": 1.59, "slope_cm-1_per_GPa": 6.5, "kinetic_energy_and_motion": "Se 50%, Ga 50%; stretches Ga–Se"}, {"frequency_cm-1": 240, "symmetry": "E", "allowed_in": "Raman and infrared", "gruneisen_parameter": 1.62, "slope_cm-1_per_GPa": 6.7, "kinetic_energy_and_motion": "Se 52%, Ga 48%; stretches Ga–Se"}, {"frequency_cm-1": 242, "symmetry": "E", "allowed_in": "Raman and infrared", "gruneisen_parameter": 1.51, "slope_cm-1_per_GPa": 6.3, "kinetic_energy_and_motion": "Ga 52%, Se 47%; stretches Ga–Se"}, {"frequency_cm-1": 243, "symmetry": "B", "allowed_in": "Raman and infrared", "gruneisen_parameter": 1.34, "slope_cm-1_per_GPa": 5.6, "kinetic_energy_and_motion": "Se 51%, Ga 48%; stretches Ga–Se"}, {"frequency_cm-1": 246, "symmetry": "E", "allowed_in": "Raman and infrared", "gruneisen_parameter": 1.28, "slope_cm-1_per_GPa": 5.4, "kinetic_energy_and_motion": "Ga 65%, Se 34%; stretches Ga–Se"}, {"frequency_cm-1": 252, "symmetry": "A", "allowed_in": "Raman", "gruneisen_parameter": 1.22, "slope_cm-1_per_GPa": 5.3, "kinetic_energy_and_motion": "Ga 50%, Se 49%; stretches Ga–Se"}, {"frequency_cm-1": 256, "symmetry": "B", "allowed_in": "Raman and infrared", "gruneisen_parameter": 1.21, "slope_cm-1_per_GPa": 5.4, "kinetic_energy_and_motion": "Se 51%, Ga 48%; stretches Ga–Se"}, {"frequency_cm-1": 346, "symmetry": "B", "allowed_in": "Raman and infrared", "gruneisen_parameter": 1.15, "slope_cm-1_per_GPa": 6.9, "kinetic_energy_and_motion": "Al 80%, Se 19%; stretches Al–Se"}, {"frequency_cm-1": 351, "symmetry": "E", "allowed_in": "Raman and infrared", "gruneisen_parameter": 1.3, "slope_cm-1_per_GPa": 7.9, "kinetic_energy_and_motion": "Al 82%, Se 17%; stretches Al–Se"}, {"frequency_cm-1": 355, "symmetry": "E", "allowed_in": "Raman and infrared", "gruneisen_parameter": 1.26, "slope_cm-1_per_GPa": 7.7, "kinetic_energy_and_motion": "Al 82%, Se 16%; stretches Al–Se"}, {"frequency_cm-1": 358, "symmetry": "A", "allowed_in": "Raman", "gruneisen_parameter": 1.07, "slope_cm-1_per_GPa": 6.6, "kinetic_energy_and_motion": "Al 80%, Se 20%; stretches Al–Se"}], "bulk_modulus_GPa": 58, "percent_change_of_axes_for_1_percent_of_volume": {"a": 0.28, "c": 0.44}}, "structure": {"cell": {"a": 6.013, "c": 32.902}, "sites": [["Ag", "2a", 0, 0, 0], ["Ag", "2c", 0, 0.5, 0.25], ["Ag", "4e", 0, 0, 0.3341], ["Ag", "4f", 0, 0.5, 0.5832], ["Ga", "2b", 0, 0, 0.5], ["Ga", "2d", 0, 0.5, 0.75], ["Ga", "4e", 0, 0, 0.1667], ["Al", "4f", 0, 0.5, 0.0832], ["Se", "8g", 0.2147, 0.2506, 0.1244], ["Se", "8g", 0.2151, 0.251, 0.4581], ["Se", "8g", 0.2182, 0.2505, 0.7918]], "relaxed_in": "r²SCAN", "starting_structure": "a guess, made by putting other elements into another crystal's structure, and relaxing or resizing it with learned potentials"}, "ground_state": {"method": "r²SCAN", "program": "dft", "energy_above_hull_meV_per_atom": 0, "magnetic_order": "none"}, "notes_on_the_results": {"notes": ["A separate calculation of its harmonic spectrum, by frozen waves, found no imaginary mode at its own wavevectors."]}, "run_times": {"this_property": ["r²SCAN relaxation in a fixed cell, 7 runs (24 atoms, 72 k-points): from 32 s (2 steps) to 62 s (3 steps) on 16 vCPUs (AMD EPYC), summing to 5.6 min.", "r²SCAN DFPT Γ-point phonons with their ground state, 4 runs (24 atoms): from 7.1 min to 20 min (both of those: 144 k-points) on 16 vCPUs, summing to 47 min.", "Together these used 14 vCPU-hours."]}}